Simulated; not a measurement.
{"formula": "GaTi4Se8", "space_group": "F-43m", "property": "altermagnetism and spin splitting", "method": {"name": "r²SCAN", "program": "dft", "known_error": "Its classing of a given order agreed with a second analysis for all 137 antiferromagnets in our tests, so it is as sure as the calculated order and structure."}, "notes": ["In the calculated order, spins are parallel out to 3.28 Å, and opposed in 2/3 of the Ti–Ti pairs at 4.14 Å. The real crystal's pattern can be another.", "The remaining notes are on the crystal's structure and ground state.", "Without a U, r²SCAN can turn an insulating sulfide or selenide with moments into a metal, as r²SCAN did GaV₄S₈ in our tests, though most such metals had no gap in HSE06 either.", "r²SCAN can give a metal moments that are too large, or that the real one lacks, and can choose the wrong order."], "structure": {"cell": {"a": 10.494}, "sites": [["Ga", "4a", 0, 0, 0], ["Ti", "16e", 0.3895, 0.3895, 0.3895], ["Se", "16e", 0.1338, 0.1338, 0.1338], ["Se", "16e", 0.6267, 0.6267, 0.6267]], "relaxed_in": "r²SCAN", "starting_structure": "a calculated one, made by putting other elements into a structure from the Materials Project or the Crystallography Open Database and relaxing it with the learned potential PET-OMat"}, "values": {"is_altermagnet": false, "largest_spin_moment_within_a_sphere_μB": 0.55, "best_other_order_less_best_altermagnet_meV_per_magnetic_atom": -36}, "ground_state": {"method": "r²SCAN", "program": "dft", "energy_above_hull_meV_per_atom": 0, "magnetic_order": "antiferromagnetic"}, "notes_on_the_results": {"notes": ["It isn't an altermagnet, since a translation takes one spin's atoms to the other's, which makes the two spins' bands the same at every k-point. Of the orders that were searched, the best altermagnet lies 36 meV per Ti higher. That compares the best order of each sort on the structure and k-points of the search's rougher runs, and so leaves out what each gains by relaxing."]}}